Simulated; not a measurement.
{"material": "amorphous SiO₂/largely crystalline HfO₂ with an oxide layer of 75% Yb and 25% Ti", "family": "dipole layers between amorphous silica and largely crystalline hafnia", "design": {"dopant": "Ti", "codopant": "Yb", "share": 75}, "added_cations_1e14_per_cm2": {"Ti": 1.81, "Yb": 5.44}, "method": "Learned potentials made this structure. NEP89 quenched the two films, and PET-MAD relaxed them, and then, with every mass set to 25 u, melted the middle of the stack at 5000 K, held it at 3200 K for 4.5 ps, cooled it to 1400 K in 9 ps and then to 100 K, and relaxed it. r²SCAN in VASP at 420 eV (PAW, Γ point, dipole correction) then relaxed it for up to 12 steps, towards 0.12 eV/Å. Atoms tagged 0 stayed where the potentials put them, and those tagged 2 moved as one body. A threshold shift is the vacuum step of a blank, which is the same stack with a layer of HfO₂, less this stack's. The learned potential is poor for open 4f shells, so it melted Lu in place of Yb, and only the DFT relaxation tells the two apart. There Yb is trivalent, with its 4f electrons held in the core, so their levels are left out of the gap. Our DFT code has no PAW file of Eu, Gd or Yb with 4f in the core, so VASP calculated these cells. The undoped ones are our DFT code's.", "check_against_measurements": "This method missed its check: for six elements, differences between mean shifts were 0.32 V off, where 0.25 was allowed and predicting no change gives 0.44. That supports a large change's direction, and not its size. The other quantities are unchecked. Measured with Ti alone, in other stacks: about +0.25 V for 1 nm of its oxide (Maeng et al., Applied Physics Letters 96, 082905, 2010). No measured shift was compared for Yb.", "limits": "There is no silicon channel, gate metal or fixed charge, and the layer was put at the interface by hand. The potentials have no explicit long-range electrostatics. PET-MAD's energies favour large dipoles more than r²SCAN's do, so it probably exaggerates differences between layers. The slab's free faces can set its gap. The melt's height is fixed by an assumed volume for each oxide, which the added thickness mostly repeats.", "note": "This is one small glass. Its step scatters from glass to glass by 0.6 to 1.2 V, depending on the layer, so only the mean of many is a prediction. A state's shares are of its weight inside VASP's PAW spheres, and another division would give other shares.", "zero_of_the_shifts": "The blank only adds HfO₂ to HfO₂, which should shift nothing, yet its vacuum step lies 0.26 ± 0.05 V from that of the stack with no layer, for an unknown cause. So the zero of these shifts is unsure by about that much, and those from the blank were mostly more negative than the measured ones. This layer's mean shift is negative from the blank and positive from the stack with no layer, so the calculation doesn't show which way it moves a threshold.", "threshold_shift_of_all_cells_V": {"mean": -0.137, "standard_error": 0.068, "cells": 126, "mean_from_the_stack_with_no_layer": 0.123}, "r2SCAN": {"vacuum_step_hafnia_less_silica_eV": -0.749, "slab_gap_eV": 3.087, "highest_filled_state_shares": {"Si": 0.0, "O": 0.88, "Hf": 0.11, "Yb": 0.0, "Ti": 0.0}, "lowest_empty_state_shares": {"Si": 0.0, "O": 0.1, "Hf": 0.05, "Yb": 0.0, "Ti": 0.84}, "threshold_shift_V": -1.168, "largest_force_left_eV_per_angstrom": 0.33, "dopants": {"Ti": {"effective_coordination_number": 4.54, "oxygen_bond_angstrom": 1.888, "share_of_its_oxygens_on_Si": 0.22, "share_of_its_oxygens_on_Hf": 0.67}, "Yb": {"effective_coordination_number": 5.38, "oxygen_bond_angstrom": 2.191, "share_of_its_oxygens_on_Si": 0.33, "share_of_its_oxygens_on_Hf": 0.71}}, "Si_O_Si_bridges": 42, "oxygens_on_one_Si": 12, "O_O_bonds": 0}, "structure_from_the_learned_potentials": {"cell_angstrom": [10.5, 10.5, 29.0], "elements": "Si Si O O Si O Si O O O O O Si O O O Si O O O O Si O O Si O O O O O Si O O O O O O Si O O Si O O O Si O O O O O O Si O Si O O O Si O Si Si O Si Si Si Si Si O Si O Si O O O O Hf O Hf O O Hf O O Hf Hf Hf O Hf Hf O Hf O O O O O O O O Hf Hf O O O Hf Hf O Hf O O O O O Hf O O Hf Hf O O O Hf O O O O O Hf O O O Hf Hf O O O O Hf Hf Hf O O O O O O O Yb O Yb O Ti Yb O O Yb O Ti O Yb Yb O O O O", "tags": "111011001010100101001111001110011000111011100111001000000111101000000110222122221111121121111222212122212212221121122211112111211122212211212121111111111111111111111", "positions_angstrom": [[9.933, 7.534, 11.564], [10.055, 4.508, 11.17], [9.51, 7.649, 9.995], [8.092, 8.083, 7.734], [0.214, 2.829, 9.041], [8.656, 7.938, 12.499], [3.524, 4.917, 7.759], [3.116, 3.634, 6.815], [4.501, 0.462, 10.735], [4.098, 6.416, 5.268], [4.471, 3.12, 11.589], [0.769, 2.7, 5.838], [2.394, 8.62, 11.991], [2.774, 8.664, 6.238], [2.64, 6.227, 7.4], [7.152, 1.081, 9.904], [5.498, 5.743, 5.9], [0.459, 4.24, 9.857], [1.29, 6.825, 5.312], [4.812, 10.078, 5.832], [2.869, 8.903, 10.431], [4.73, 3.518, 10.042], [10.261, 5.945, 11.85], [5.658, 9.185, 9.825], [6.309, 0.128, 6.026], [5.06, 5.32, 7.406], [4.732, 4.114, 15.876], [0.778, 8.343, 11.908], [3.542, 4.406, 9.308], [6.863, 2.955, 7.469], [2.055, 2.389, 6.795], [5.109, 2.274, 9.032], [2.821, 9.758, 13.015], [10.346, 6.828, 7.653], [1.585, 2.335, 8.353], [8.13, 5.674, 8.747], [4.675, 2.445, 17.884], [0.022, 1.806, 11.767], [6.63, 10.42, 12.188], [6.619, 6.899, 5.844], [8.972, 9.414, 16.5], [10.124, 1.83, 10.167], [7.13, 6.341, 11.263], [3.594, 10.123, 8.267], [2.75, 7.057, 6.007], [8.504, 4.224, 10.828], [6.058, 4.441, 9.934], [3.24, 7.287, 12.387], [6.418, 1.572, 5.266], [9.166, 7.465, 5.412], [7.367, 2.559, 18.113], [3.431, 10.082, 6.66], [10.021, 4.987, 5.901], [7.791, 7.989, 6.126], [2.642, 0.963, 6.296], [6.151, 4.342, 5.292], [6.517, 0.387, 7.611], [4.389, 7.068, 13.504], [9.492, 0.889, 12.582], [4.068, 9.688, 9.731], [6.147, 0.029, 10.679], [9.66, 3.036, 7.822], [7.409, 5.205, 10.153], [9.029, 7.041, 8.573], [10.364, 6.546, 6.042], [6.956, 3.012, 5.836], [6.589, 1.735, 8.496], [8.534, 3.008, 5.439], [9.867, 3.431, 6.247], [10.291, 3.399, 12.358], [7.327, 6.986, 12.753], [7.341, 9.453, 5.573], [6.053, 7.366, 23.727], [8.445, 9.115, 21.72], [3.245, 0.365, 23.675], [6.02, 3.951, 17.444], [5.724, 2.116, 21.916], [9.862, 0.362, 22.205], [6.052, 0.366, 23.728], [3.196, 9.117, 21.718], [8.409, 6.644, 16.085], [9.483, 8.127, 17.408], [1.86, 6.953, 16.64], [3.479, 1.992, 19.501], [3.367, 5.69, 15.888], [7.196, 9.115, 23.305], [8.365, 8.503, 15.31], [8.54, 1.982, 19.639], [4.611, 7.366, 22.201], [2.397, 0.476, 16.453], [3.119, 9.169, 19.58], [2.079, 4.206, 15.824], [9.299, 5.681, 17.865], [5.724, 5.615, 21.915], [3.195, 2.117, 21.718], [0.803, 0.362, 23.731], [3.195, 5.619, 21.718], [1.99, 2.496, 18.073], [8.493, 3.867, 23.679], [8.321, 5.712, 19.627], [1.948, 5.613, 23.306], [6.052, 3.867, 23.729], [0.473, 9.114, 21.918], [4.304, 8.585, 17.87], [7.198, 5.615, 23.306], [1.948, 2.113, 23.306], [9.829, 5.45, 15.413], [7.197, 2.115, 23.306], [0.803, 3.864, 23.734], [3.243, 3.866, 23.674], [7.644, 5.921, 13.955], [4.505, 7.235, 20.027], [8.445, 2.117, 21.721], [3.084, 5.652, 19.625], [7.082, 7.69, 19.201], [3.245, 7.366, 23.677], [9.86, 7.363, 22.206], [4.612, 3.867, 22.201], [4.183, 2.042, 14.257], [1.99, 7.433, 19.865], [9.88, 2.106, 18.015], [0.595, 7.188, 18.397], [0.473, 5.614, 21.919], [7.323, 2.714, 13.145], [4.163, 5.714, 17.839], [9.645, 7.348, 20.022], [0.472, 2.114, 21.921], [0.95, 0.691, 17.9], [4.011, 3.884, 20.107], [4.432, 0.276, 20.08], [0.804, 7.363, 23.73], [1.949, 9.112, 23.305], [9.86, 3.863, 22.206], [10.112, 0.036, 16.306], [8.494, 7.366, 23.68], [8.494, 0.364, 23.678], [9.226, 3.911, 20.085], [8.165, 9.423, 19.569], [4.612, 0.367, 22.203], [8.427, 1.798, 16.468], [5.723, 9.116, 21.915], [9.758, 0.27, 19.916], [8.445, 5.618, 21.721], [6.505, 6.418, 16.796], [1.553, 1.564, 11.909], [4.328, 5.486, 13.845], [2.047, 0.456, 19.597], [0.301, 4.114, 17.049], [7.986, 10.211, 17.556], [2.808, 8.9, 16.292], [6.513, 5.134, 19.037], [7.778, 0.97, 13.217], [3.292, 2.42, 16.195], [5.864, 7.631, 13.09], [3.899, 7.611, 14.971], [3.442, 1.236, 12.489], [7.294, 3.521, 15.778], [5.556, 7.138, 18.317], [1.495, 9.1, 18.078], [5.435, 3.636, 13.829], [8.909, 4.044, 14.154], [7.702, 0.67, 14.952], [9.864, 2.77, 15.518], [1.352, 5.267, 18.687], [7.191, 0.478, 19.994]]}, "structure_after_r2SCAN": {"cell_angstrom": [10.5, 10.5, 29.0], "elements": "Si Si O O Si O Si O O O O O Si O O O Si O O O O Si O O Si O O O O O Si O O O O O O Si O O Si O O O Si O O O O O O Si O Si O O O Si O Si Si O Si Si Si Si Si O Si O Si O O O O Hf O Hf O O Hf O O Hf Hf Hf O Hf Hf O Hf O O O O O O O O Hf Hf O O O Hf Hf O Hf O O O O O Hf O O Hf Hf O O O Hf O O O O O Hf O O O Hf Hf O O O O Hf Hf Hf O O O O O O O Yb O Yb O Ti Yb O O Yb O Ti O Yb Yb O O O O", "tags": "111011001010100101001111001110011000111011100111001000000111101000000110222122221111121121111222212122212212221121122211112111211122212211212121111111111111111111111", "positions_angstrom": [[9.994, 7.526, 11.545], [10.128, 4.513, 11.152], [9.533, 7.647, 9.986], [8.092, 8.083, 7.734], [0.217, 2.824, 9.031], [8.71, 7.89, 12.478], [3.524, 4.917, 7.759], [3.116, 3.634, 6.815], [4.582, 0.41, 10.73], [4.098, 6.416, 5.268], [4.52, 3.075, 11.567], [0.769, 2.7, 5.838], [2.449, 8.596, 11.979], [2.774, 8.664, 6.238], [2.64, 6.227, 7.4], [7.182, 1.079, 9.884], [5.498, 5.743, 5.9], [0.486, 4.241, 9.816], [1.29, 6.825, 5.312], [4.812, 10.078, 5.832], [2.926, 8.882, 10.423], [4.754, 3.495, 10.026], [10.369, 5.946, 11.816], [5.703, 9.152, 9.746], [6.309, 0.128, 6.026], [5.06, 5.32, 7.406], [4.862, 4.03, 15.788], [0.83, 8.35, 11.888], [3.576, 4.411, 9.31], [6.863, 2.955, 7.469], [2.055, 2.389, 6.795], [5.093, 2.244, 9.01], [2.872, 9.736, 13.008], [10.346, 6.828, 7.653], [1.585, 2.335, 8.353], [8.13, 5.674, 8.747], [4.829, 2.329, 17.768], [0.106, 1.78, 11.736], [6.753, 10.278, 12.11], [6.619, 6.899, 5.844], [9.118, 9.288, 16.389], [10.144, 1.817, 10.154], [7.128, 6.349, 11.209], [3.594, 10.123, 8.267], [2.75, 7.057, 6.007], [8.562, 4.256, 10.855], [6.123, 4.358, 9.922], [3.295, 7.262, 12.364], [6.418, 1.572, 5.266], [9.166, 7.465, 5.412], [7.53, 2.449, 17.985], [3.431, 10.082, 6.66], [10.021, 4.987, 5.901], [7.791, 7.989, 6.126], [2.642, 0.963, 6.296], [6.151, 4.342, 5.292], [6.517, 0.387, 7.611], [4.472, 6.984, 13.44], [9.613, 0.84, 12.567], [4.115, 9.663, 9.707], [6.225, -0.033, 10.629], [9.66, 3.036, 7.822], [7.437, 5.184, 10.148], [9.029, 7.041, 8.573], [10.364, 6.546, 6.042], [6.956, 3.012, 5.836], [6.589, 1.735, 8.496], [8.534, 3.008, 5.439], [9.867, 3.431, 6.247], [10.382, 3.374, 12.31], [7.386, 6.933, 12.714], [7.341, 9.453, 5.573], [6.24, 7.244, 23.579], [8.633, 8.993, 21.571], [3.433, 0.243, 23.526], [6.169, 3.835, 17.325], [5.911, 1.994, 21.768], [10.05, 0.24, 22.057], [6.24, 0.244, 23.579], [3.383, 8.994, 21.569], [8.57, 6.532, 16.017], [9.675, 7.992, 17.263], [1.993, 6.844, 16.53], [3.642, 1.874, 19.376], [3.483, 5.576, 15.791], [7.384, 8.993, 23.156], [8.462, 8.374, 15.226], [8.704, 1.862, 19.5], [4.798, 7.244, 22.052], [2.51, 0.372, 16.344], [3.284, 9.062, 19.451], [2.218, 4.084, 15.74], [9.476, 5.559, 17.76], [5.911, 5.493, 21.767], [3.382, 1.995, 21.57], [0.991, 0.24, 23.582], [3.382, 5.497, 21.57], [2.126, 2.37, 17.976], [8.681, 3.744, 23.531], [8.49, 5.591, 19.503], [2.136, 5.491, 23.157], [6.24, 3.745, 23.58], [0.661, 8.992, 21.769], [4.448, 8.475, 17.751], [7.385, 5.493, 23.157], [2.136, 1.991, 23.157], [9.946, 5.341, 15.306], [7.385, 1.992, 23.157], [0.99, 3.742, 23.585], [3.431, 3.743, 23.525], [7.712, 5.798, 13.843], [4.699, 7.101, 19.902], [8.632, 1.994, 21.572], [3.259, 5.529, 19.496], [7.276, 7.569, 19.062], [3.432, 7.244, 23.528], [10.048, 7.241, 22.057], [4.799, 3.744, 22.053], [4.356, 1.96, 14.198], [2.194, 7.312, 19.715], [10.028, 1.978, 17.886], [0.779, 7.068, 18.287], [0.66, 5.491, 21.77], [7.416, 2.611, 13.032], [4.314, 5.62, 17.72], [9.826, 7.228, 19.89], [0.66, 1.992, 21.772], [1.088, 0.568, 17.814], [4.182, 3.762, 19.968], [4.601, 0.159, 19.937], [0.992, 7.241, 23.582], [2.137, 8.99, 23.156], [10.048, 3.741, 22.058], [10.248, -0.08, 16.192], [8.681, 7.244, 23.532], [8.682, 0.242, 23.53], [9.404, 3.788, 19.946], [8.344, 9.297, 19.456], [4.8, 0.245, 22.054], [8.567, 1.677, 16.349], [5.911, 8.994, 21.766], [9.937, 0.152, 19.765], [8.632, 5.495, 21.572], [6.676, 6.251, 16.698], [1.645, 1.539, 11.816], [4.412, 5.392, 13.74], [2.224, 0.331, 19.476], [0.453, 3.976, 16.966], [8.152, 10.075, 17.465], [2.923, 8.803, 16.187], [6.694, 4.994, 18.922], [7.869, 0.873, 13.142], [3.432, 2.303, 16.107], [5.934, 7.589, 13.065], [4.02, 7.497, 14.922], [3.525, 1.208, 12.462], [7.396, 3.392, 15.645], [5.713, 7.026, 18.198], [1.64, 8.991, 17.973], [5.58, 3.576, 13.777], [8.982, 3.948, 14.081], [7.785, 0.56, 14.882], [9.969, 2.67, 15.406], [1.533, 5.148, 18.563], [7.381, 0.356, 19.875]]}, "run_times": ["melt and quench of 2 cells with the learned potential PET-MAD, 64 runs (165 atoms): 2,220 to 6,643 s each on 4 vCPUs (AMD EPYC, Intel Xeon).", "r²SCAN relaxation in VASP, 127 runs (165 atoms): 1,233 to 15,288 s each on 16 vCPUs (AMD EPYC, Intel Xeon).", "HSE06 single point in VASP, 4 runs (165 atoms): 1,239 to 1,842 s each on 16 vCPUs (AMD EPYC, Intel Xeon)."]}